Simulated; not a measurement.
{"formula": "CaPtGaSn", "space_group": "Cmc2_1", "property": "relaxed structure and formation energy", "method": {"name": "r²SCAN", "program": "our DFT code", "known_error": "On alloys and other crystals with few anions or none in our tests, it missed measured formation enthalpies by 0.05 eV per atom and volumes by 1.5% on average. Its competing phases and elements may have used one too. Put on one zero, their energies agreed within 0.13 meV per atom in nine of ten, but about one magnetic run in fifty ended in another state."}, "notes": ["A learned potential took the relaxation's first steps, and DFT finished it. No distortion of lower symmetry was looked for, except any that an order of spins or orbitals brings, so the crystal may be unstable against one.", "The values with spin–orbit coupling rest on a further run, with no atom moved. All the others leave it out. In our tests on six compounds, our DFT code and VASP differed by 0.01 eV per atom on average in the coupling's effect on the formation energy.", "The hull is built from a list of measured and predicted phases of these elements, in the same method. Most of those were relaxed by a learned potential and then loosely by DFT, which in a few left the potential's cell as it was.", "In our tests the cohesive energies of 22 transition metals missed by 0.4 eV per atom on average, and a compound carries its elements' errors in proportion.", "The states at the Fermi level are averaged over about 0.1 eV.", "The formation energy is relative to fcc Ca, fcc Pt, α-Ga and grey Sn.", "Our list of phases has no other structure of this formula, so none was compared.", "r²SCAN puts grey tin, the reference for Sn, about 0.1 eV per atom too far below white tin, the metal (against the real difference in Mehl et al., arXiv:2010.07168). So a metal's formation energy can be about 0.1 eV too high for each Sn atom, as our fit to measured intermetallics also finds, with a wide scatter. That changes its energy above the hull only where elemental Sn is a competing phase."], "values": {"formation_energy_eV_per_atom": -0.83, "energy_above_hull_meV_per_atom": 0, "cohesive_energy_eV_per_atom": 4.3, "band_gap_eV": 0.0, "states_at_fermi_level_per_eV_per_atom": 0.27, "unenhanced_sommerfeld_coefficient_mJ_per_K2_per_mol_of_atoms": 0.63, "density_g_per_cm3": 8.46, "volume_Å3_per_atom": 20.8, "magnetic_order": "none", "formation_energy_with_spin_orbit_eV_per_atom": -0.817, "band_gap_with_spin_orbit_eV": 0.0, "states_at_fermi_level_with_spin_orbit_per_eV_per_atom": 0.27, "dimensions_of_bonding": 3, "is_polar": true, "nearest_neighbours_Å": {"Pt–Ga": 2.63, "Pt–Sn": 2.72, "Ca–Pt": 3.02}, "neighbours": {"Ca": "3 Pt (1 at 3.02 and 2 at 3.19 Å), 5 Ga (2 at 3.09, 1 at 3.28 and 2 at 3.62 Å) and 5 Sn (2 at 3.21, 2 at 3.36 and 1 at 3.40 Å)", "Pt": "3 Ga (1 at 2.63 and 2 at 2.65 Å), 3 Sn (1 at 2.72 and 2 at 2.76 Å) and 3 Ca (1 at 3.02 and 2 at 3.19 Å)", "Ga": "3 Pt (1 at 2.63 and 2 at 2.65 Å), 4 Sn (1 at 2.85, 1 at 3.11 and 2 at 3.26 Å) and 5 Ca (2 at 3.09, 1 at 3.28 and 2 at 3.62 Å)", "Sn": "3 Pt (1 at 2.72 and 2 at 2.76 Å), 4 Ga (1 at 2.85, 1 at 3.11 and 2 at 3.26 Å) and 5 Ca (2 at 3.21, 2 at 3.36 and 1 at 3.40 Å)"}, "shortest_distances_of_other_pairs_Å": {"Ca–Ca": 3.91}, "lowest_mixture_of_other_formulas": [{"formula": "Ca2Pt3Ga5", "space_group": "Ibam", "share_of_atoms": 0.5, "formation_energy_eV_per_atom": -0.875, "structure_is_by_analogy": true}, {"formula": "CaSn2", "space_group": "R-3m", "share_of_atoms": 0.188, "formation_energy_eV_per_atom": -0.548, "structure_is_by_analogy": true}, {"formula": "CaPtSn", "space_group": "Pnma", "share_of_atoms": 0.188, "formation_energy_eV_per_atom": -1.0, "structure_is_from": "the Materials Project"}, {"formula": "Ca2Pt3Sn5", "space_group": "Pnma", "share_of_atoms": 0.125, "formation_energy_eV_per_atom": -0.773, "structure_is_from": "the Materials Project"}], "energy_above_that_mixture_meV_per_atom": -5}, "structure": {"cell": {"a": 4.38, "b": 10.661, "c": 7.125}, "sites": [["Ca", "4a", 0, 0.0751, 0], ["Pt", "4a", 0, 0.2079, 0.4768], ["Ga", "4a", 0, 0.3465, 0.7826], ["Sn", "4a", 0, 0.3697, 0.1815]], "relaxed_in": "r²SCAN", "before_relaxation": {"source": "a calculated one from the Open Quantum Materials Database", "space_group": "Cmc2_1", "cell": {"a": 4.406, "b": 10.66, "c": 7.235}, "sites": [["Ca", "4a", 0, 0.076, 0], ["Pt", "4a", 0, 0.2078, 0.4774], ["Ga", "4a", 0, 0.3475, 0.7826], ["Sn", "4a", 0, 0.3707, 0.1832]]}}, "notes_on_the_results": {"notes": ["The relaxed crystal is itself among the listed phases, one from OQMD.", "No moments survive from a start with parallel spins."]}, "run_times": {"relaxation_and_ground_state": ["The learned potential PET-MAD, first guess at the structure, which DFT may not use (8 atoms): 10 s on 4 vCPUs (Intel Xeon).", "Our DFT code, r²SCAN single point, 4 runs (8 atoms): from 14 s (240 k-points, light settings) to 43 s (576 k-points) on 4 vCPUs (AMD EPYC), summing to 96 s.", "Our DFT code, r²SCAN relaxation (8 atoms, 240 k-points, 6 steps): 17 s on 16 vCPUs (AMD EPYC).", "Our DFT code, r²SCAN single point with band energies (8 atoms, 300 k-points, bands at 244 k-points): 21 s on 16 vCPUs (AMD EPYC).", "Our DFT code, r²SCAN single point with density of states (8 atoms, 108 k-points, 864-point k-mesh for the density of states): 44 s on 4 vCPUs (AMD EPYC).", "Our DFT code, r²SCAN+SOC single point with density of states (8 atoms, 108 k-points, 864-point k-mesh for the density of states): 46 s on 16 vCPUs (AMD EPYC).", "Together these used 32 vCPU-minutes."]}}